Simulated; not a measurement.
{"formula": "CePdSb2", "space_group": "P4/nmm", "property": "band gap", "method": {"name": "HSE06, without phonons or spin–orbit coupling", "program": "dft", "known_error": "In our tests HSE06 closed several narrow gaps, of up to 0.3 eV, and an optical one of 0.75 eV. A zero can also be false where the real crystal has a lower symmetry."}, "notes": ["The run keeps the crystal's symmetry, so it could miss a gap that needs orbitals or charges to order.", "The remaining notes are on the crystal's structure and ground state.", "r²SCAN leaves the 4f electron of trivalent Ce at the Fermi level, which can make an insulator a metal. A partly filled 4f shell has several states in r²SCAN, and a calculation can end in one that is up to 0.1 eV per atom above the lowest.", "r²SCAN can give a metal moments that are too large, or that the real one lacks, and can choose the wrong order."], "values": {"band_gap_eV": 0.0}, "structure": {"origin_choice": 2, "cell": {"a": 4.476, "c": 9.96}, "sites": [["Ce", "2c", 0.25, 0.25, 0.2474], ["Pd", "2a", 0.75, 0.25, 0], ["Sb", "2b", 0.75, 0.25, 0.5], ["Sb", "2c", 0.25, 0.25, 0.8483]], "relaxed_in": "r²SCAN", "starting_structure": "a calculated one from the Materials Project"}, "ground_state": {"method": "r²SCAN", "program": "dft", "energy_above_hull_meV_per_atom": 0, "band_gap_eV": 0.0, "band_gap_with_spin_orbit_eV": 0.0, "magnetic_order": "antiferromagnetic"}, "run_times": {"this_property": ["HSE06 single point with band energies, 2 runs (16 atoms, 48 k-points, bands at 13 k-points, spin-polarised): 19 to 30 min each on 32 vCPUs (AMD EPYC).", "PBEsol+U single point, 3 runs (16 atoms, 8 k-points, spin-polarised): 43 s to 2.2 min each on 4 vCPUs (AMD EPYC), summing to 3.9 min.", "PBEsol+U search for the lowest filling of the orbitals (16 atoms, 8 k-points, spin-polarised, light settings): 3.6 min on 4 vCPUs (AMD EPYC).", "Together these used 27 vCPU-hours."]}}